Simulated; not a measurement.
{"formula": "Zr2Ru5ZnB2", "space_group": "P4/mbm", "property": "Mössbauer parameters", "of": {"nucleus": "99Ru"}, "method": {"name": "r²SCAN", "program": "dft", "known_error": "In our tests its isomer shifts missed 11 measured ones by 0.06 mm/s on average, of a range of 1.9."}, "notes": ["The parameters are for atoms at rest. Velocities are for the γ ray of 89.4 keV. The coupling is eQVzz, for the excited level's tabulated quadrupole moment Q of +231 mb (Stone, IAEA, INDC(NDS)-0833, 2021). A site's number counts its element's sites in the structure's order.", "The isomer shift is against Ru metal, from the density at the nucleus by a straight line that is fitted to the measured shifts of 11 sites. Four of those are complex ions, which we calculated in salts of our own choice. We haven't compared this nucleus's calculated couplings with measured ones."], "values": {"sites": {"Ru1": {"isomer_shift_mm_per_s": -0.1, "quadrupole_coupling_mm_per_s": -0.63, "Vzz_1e21_V_per_m2": -8.13, "asymmetry": 0.33, "Vzz_axis": "at right angles to c"}, "Ru2": {"isomer_shift_mm_per_s": -0.26, "quadrupole_coupling_mm_per_s": 0.15, "Vzz_1e21_V_per_m2": 1.98, "asymmetry": 0.57, "Vzz_axis": "at right angles to c"}}, "mean_isomer_shift_mm_per_s": -0.23}, "structure": {"cell": {"a": 9.291, "c": 3.082}, "sites": [["Zr", "4g", 0.1752, 0.6752, 0], ["Ru", "2c", 0, 0.5, 0.5], ["Ru", "8j", 0.0718, 0.2153, 0.5], ["Zn", "2a", 0, 0, 0], ["B", "4g", 0.3747, 0.8747, 0]], "relaxed_in": "r²SCAN", "starting_structure": "a calculated one from the Alexandria database"}, "ground_state": {"method": "r²SCAN", "program": "dft", "energy_above_hull_meV_per_atom": 0, "magnetic_order": "none"}, "notes_on_the_results": {"notes": ["At Ru2, a coarser mesh of k-points changes the quadrupole coupling by 0.01 mm/s.", "By Löwdin's projections, Ru1's d orbitals hold 7.27 electrons, and dxy + dx²−y² − (dxz + dyz)/2 − dz² is +0.16, with z along the axis of Vzz; Ru2's d orbitals hold 7.41 electrons, and dxy + dx²−y² − (dxz + dyz)/2 − dz² is −0.15, with z along the axis of Vzz. These counts move charge from anions to cations, so they compare only between sites with like neighbours, and to about 0.03 electron. A positive imbalance makes Vzz more positive, but uneven p orbitals, which aren't counted, often outweigh it."]}, "run_times": {"this_property": ["r²SCAN single point with electric field gradients, 2 runs (20 atoms): 14 s (324 k-points) and 23 s (700 k-points) on 16 vCPUs (AMD EPYC).", "r²SCAN single point (20 atoms, 324 k-points): 23 s on 16 vCPUs (AMD EPYC).", "Together these used 16 vCPU-minutes."]}}